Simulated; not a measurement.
{"formula": "LaNiIn5", "space_group": "P4/mmm", "property": "electric field gradients and quadrupole couplings", "method": {"name": "r²SCAN", "program": "our DFT code", "known_error": "In our tests on 74 crystals, 83 quadrupole couplings of various elements lay typically 10% from the measured ones, and within 25% four times in five, though small ones can be far off."}, "notes": ["The gradients are for atoms at rest. Vzz is the tensor's principal value of largest size. A coupling is the size of eQVzz/h, for the isotope's tabulated quadrupole moment Q (Stone, IAEA, INDC(NDS)-0833, 2021). A site's number counts its element's sites in the structure's order.", "Spin–orbit coupling is left out, which can move the gradients at and beside In. In our tests it moved some heavy elements' by next to nothing, and Bi's in Bi₂Se₃ by over half.", "The gradient at Ni is less sure than the known error says. In our repeats of gradients over 0.3 × 10²¹ V/m² that passed our other checks, our DFT code's and VASP's sizes differed by over a quarter at 17 of 48 sites of Ni and 12 of 44 of Ir, against 4% of all others."], "caution": "Some of these results are doubtful; see the notes after them.", "structure": {"cell": {"a": 4.659, "c": 7.648}, "sites": [["La", "1a", 0, 0, 0], ["Ni", "1b", 0, 0, 0.5], ["In", "1c", 0.5, 0.5, 0], ["In", "4i", 0, 0.5, 0.3115]], "relaxed_in": "r²SCAN", "starting_structure": "a calculated one from the Alexandria database"}, "values": {"sites": {"La": {"Vzz_1e21_V_per_m2": 2.25, "asymmetry": 0.0, "isotope": "139La", "quadrupole_coupling_size_MHz": 11.2, "highest_NQR_line_MHz": 2.41}, "Ni": {"Vzz_1e21_V_per_m2": -0.95, "asymmetry": 0.0, "isotope": "61Ni", "quadrupole_coupling_size_MHz": 3.73, "highest_NQR_line_MHz": 1.86}, "In1": {"Vzz_1e21_V_per_m2": 9.72, "asymmetry": 0.0, "Vzz_axis": "along c", "isotope": "115In", "quadrupole_coupling_size_MHz": 181, "highest_NQR_line_MHz": 30.2}, "In2": {"Vzz_1e21_V_per_m2": 18.3, "asymmetry": 0.18, "Vzz_axis": "at right angles to c", "isotope": "115In", "quadrupole_coupling_size_MHz": 341, "highest_NQR_line_MHz": 56.7}}}, "ground_state": {"method": "r²SCAN", "program": "our DFT code", "energy_above_hull_meV_per_atom": 4, "magnetic_order": "none"}, "notes_on_the_results": {"notes": ["By Löwdin's projections, In1's p orbital along the axis of Vzz holds 0.58 electrons, and the two across it 0.69 each on average; In2's p orbital along the axis of Vzz holds 0.51 electrons, and the two across it 0.75 each on average. These counts move charge from anions to cations, so they compare only between sites with like neighbours, and to about 0.03 electron. In our tests such counts followed large changes of a gradient, but not always those of about 10%.", "At La and Ni, a coarser mesh of k-points may change the gradient by up to a quarter, or by 0.04 × 10²¹ V/m² where it is small."]}, "run_times": {"this_property": ["Our DFT code, r²SCAN single point with electric field gradients (7 atoms, 2,366 k-points): 16 s on 16 vCPUs (AMD EPYC).", "Our DFT code, r²SCAN single point with electric field gradients (7 atoms, 1,210 k-points): 26 s on 4 vCPUs (AMD EPYC).", "Our DFT code, r²SCAN single point (7 atoms, 512 k-points): 28 s on 4 vCPUs (AMD EPYC).", "Together these used 7.9 vCPU-minutes."]}}